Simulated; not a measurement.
{"formula": "CaMg9Pd3", "space_group": "C2/m", "property": "relaxed structure and formation energy", "method": {"name": "r²SCAN", "program": "dft", "known_error": "On alloys and other crystals with few anions or none in our tests, it missed measured formation enthalpies by 0.05 eV per atom and volumes by 1.5% on average. Its competing phases and elements may have used any of our builds. Put on one zero, their energies agreed within 0.13 meV per atom in nine of ten, but about one magnetic run in fifty ended in another state."}, "notes": ["A learned potential took the relaxation's first steps, and DFT finished it. No distortion of lower symmetry was looked for, except any that an order of spins or orbitals brings, so the crystal may be unstable against one.", "The hull is built from a list of measured and predicted phases of these elements, in the same method. Most of those were relaxed by a learned potential and then loosely by DFT, which in a few left the potential's cell as it was.", "In our tests the cohesive energies of 22 transition metals missed by 0.4 eV per atom on average, and a compound carries its elements' errors in proportion.", "The states at the Fermi level are averaged over about 0.1 eV.", "A label such as Mg1 counts that element's sites, in the structure's order.", "The formation energy is relative to fcc Ca, hcp Mg and fcc Pd (ferromagnetic in r²SCAN, unlike the real metal; the moments lower that metal by about 10 meV per Pd atom).", "Our list of phases has no other structure of this formula, so none was compared."], "structure": {"cell": {"a": 5.642, "b": 13.855, "c": 7.3, "beta": 112.48}, "sites": [["Ca", "2a", 0, 0, 0], ["Mg", "2c", 0, 0, 0.5], ["Mg", "8j", 0.0939, 0.3866, 0.2143], ["Mg", "8j", 0.1688, 0.1765, 0.327], ["Pd", "2d", 0, 0.5, 0.5], ["Pd", "4e", 0.25, 0.25, 0]], "relaxed_in": "r²SCAN", "before_relaxation": {"source": "a calculated one from the Alexandria database", "space_group": "C2/m", "cell": {"a": 5.666, "b": 14.151, "c": 7.207, "beta": 111.61}, "sites": [["Ca", "2a", 0, 0, 0], ["Mg", "2c", 0, 0, 0.5], ["Mg", "8j", 0.0916, 0.3863, 0.2172], ["Mg", "8j", 0.1579, 0.1772, 0.3258], ["Pd", "2d", 0, 0.5, 0.5], ["Pd", "4e", 0.25, 0.25, 0]]}}, "values": {"formation_energy_eV_per_atom": -0.372, "energy_above_hull_meV_per_atom": 38, "cohesive_energy_eV_per_atom": 2.66, "band_gap_eV": 0.0, "states_at_fermi_level_per_eV_per_atom": 0.4, "unenhanced_sommerfeld_coefficient_mJ_per_K2_per_mol_of_atoms": 0.94, "density_g_per_cm3": 3.64, "volume_Å3_per_atom": 20.28, "magnetic_order": "none", "dimensions_of_bonding": 3, "is_polar": false, "nearest_neighbours_Å": {"Mg–Pd": 2.73, "Ca–Mg": 3.29}, "neighbours": {"Ca": "14 Mg at 3.29 to 3.65 Å and 6 Pd (2 at 3.66 and 4 at 3.74 Å)", "Mg1": "2 Pd at 2.82 Å, 8 Mg (4 at 2.90 and 4 at 3.07 Å) and 2 Ca at 3.65 Å [icosahedron]", "Mg2": "3 Pd (1 at 2.73, 1 at 2.80 and 1 at 2.82 Å), 7 Mg at 2.89 to 3.22 Å and 2 Ca at 3.48 and 3.59 Å [distorted icosahedron]", "Mg3": "3 Pd (1 at 2.79, 1 at 2.83 and 1 at 3.04 Å), 10 Mg at 2.95 to 3.70 Å and 1 Ca at 3.29 Å", "Pd1": "10 Mg (6 at 2.82 and 4 at 3.04 Å) and 2 Ca at 3.66 Å [icosahedron]", "Pd2": "8 Mg at 2.73 to 2.83 Å, 2 Pd at 2.82 Å and 2 Ca at 3.74 Å [icosahedron]"}, "lowest_mixture_of_other_formulas": [{"formula": "Mg26Pd7", "space_group": "Fm-3", "share_of_atoms": 0.597, "formation_energy_eV_per_atom": -0.366, "structure_is_by_analogy": true}, {"formula": "CaMg2Pd", "space_group": "Cmcm", "share_of_atoms": 0.308, "formation_energy_eV_per_atom": -0.476, "structure_is_by_analogy": true}, {"formula": "Mg5Pd2", "space_group": "P6_3/mmc", "share_of_atoms": 0.095, "formation_energy_eV_per_atom": -0.468, "structure_is_from": "the Materials Project"}], "energy_above_that_mixture_meV_per_atom": 38}, "notes_on_the_results": {"notes": ["The relaxed crystal is itself among the listed phases, one from Alexandria.", "No moments survive from a start with parallel spins."]}, "run_times": {"relaxation_and_ground_state": ["The learned potential PET-MAD, first guess at the structure, which DFT may not use (13 atoms): 16 s on 4 vCPUs (AMD EPYC).", "r²SCAN single point, 2 runs (13 atoms): 18 s (45 k-points, spin-polarised) and 18 s (160 k-points, light settings) on 4 vCPUs (AMD EPYC).", "r²SCAN single point, 2 runs (13 atoms): 13 s (160 k-points, spin-polarised, light settings) and 16 s (375 k-points) on 16 vCPUs (AMD EPYC).", "r²SCAN relaxation, 2 runs (13 atoms, 4 steps): 15 s (192 k-points) and 30 s (375 k-points) on 16 vCPUs (AMD EPYC).", "r²SCAN single point with band energies (13 atoms, 192 k-points, bands at 267 k-points): 19 s on 16 vCPUs (AMD EPYC).", "Together these used 28 vCPU-minutes."]}}